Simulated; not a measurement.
{"formula": "AuAsF6", "space_group": "F-43m", "property": "Mössbauer parameters", "of": {"nucleus": "197Au"}, "method": {"name": "r²SCAN", "program": "dft", "known_error": "In our tests on ten salts, and no alloy, its splittings missed the measured ones by 0.4 mm/s on average, and by as much where they were small."}, "notes": ["The parameters are for atoms at rest. They are calculated with harder PAW data than usual. Velocities are for the γ ray of 77.3 keV.", "The line was fitted to shifts from −1.47 to +2.45 mm/s, so one outside that range may be further off.", "The values leave out spin–orbit coupling.", "The remaining notes are on the crystal's structure and ground state.", "In our tests on compounds of Rh, Ir, Pd, Pt or Au with oxygen or a halogen, the gap in r²SCAN was typically 30 to 50% narrower than HSE06's, which may itself be too wide.", "With spin–orbit coupling a gap in r²SCAN is usually too narrow, so it needn't be nearer the real one than the gap without."], "structure": {"cell": {"a": 7.82}, "sites": [["Au", "4a", 0, 0, 0], ["As", "4c", 0.25, 0.25, 0.25], ["F", "24g", 0.0271, 0.25, 0.25]], "relaxed_in": "r²SCAN", "starting_structure": "a calculated one from the Open Quantum Materials Database"}, "values": {"sites": {"Au": {"isomer_shift_mm_per_s": null, "quadrupole_splitting_mm_per_s": 0}}}, "ground_state": {"method": "r²SCAN", "program": "dft", "energy_above_hull_meV_per_atom": 83, "magnetic_order": "none"}, "notes_on_the_results": {"notes": ["At Au the isomer shift comes out as −12.20 mm/s.", "By Löwdin's projections, Au's d orbitals hold 9.98 electrons. These counts move charge from anions to cations, so they compare only between sites with like neighbours, and to about 0.03 electron.", "The isomer shift is against a source in Pt, from the density at the nucleus by a straight line that is fitted to the measured shifts of 12 sites. It misses those by nearly a fifth of their range, so the shift isn't given as a value."]}, "run_times": {"this_property": ["r²SCAN single point with electric field gradients (8 atoms, 7×7×7 k-mesh, 800 eV cutoff): 11 s on 4 vCPUs (Intel Xeon).", "r²SCAN single point (8 atoms, 7×7×7 k-mesh): 7 s on 4 vCPUs (Intel Xeon).", "Together these used 72 vCPU-seconds."]}}